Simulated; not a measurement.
{"formula": "Ba3Sc2O5I2", "space_group": "I4/mmm", "property": "effective masses", "method": {"name": "r²SCAN+rVV10 without spin–orbit coupling or phonons, as the bare bands' conductivity masses, averaged over each edge's carriers at 300 K", "program": "The DFT code and BoltzTraP2 26.3.1", "known_error": "In our tests against HSE06 with spin–orbit coupling, r²SCAN's mean masses were 8% off for the electrons of 12 semiconductors and 13% off for the holes of nine, which were mostly too light."}, "notes": ["A carrier's mass is the harmonic mean over directions.", "The distance to the next band is the least at one k-point, among the states within 0.1 eV of the edge.", "Spin–orbit coupling on its heavy atoms can change the masses markedly.", "Values are capped at 50 mₑ. A heavier mass is only rough, and the interpolation's noise can make it far too light.", "Coordinates of k are in the reciprocal axes of the conventional cell.", "The remaining notes are on the crystal's structure and ground state.", "The gap in r²SCAN+rVV10 is typically 20 to 30% too narrow, by our tests.", "With spin–orbit coupling a gap in r²SCAN+rVV10 is usually too narrow, so it needn't be nearer the real one than the gap without."], "caution": "Some of these results are doubtful; see the notes after them.", "values": {"electron_mass_mₑ": 0.86, "electron_masses_by_direction_mₑ": {"in the ab plane": 0.58, "along c": "over 50"}, "electron_density_of_states_mass_mₑ": 1.4, "effective_density_of_conduction_states_at_300_K_per_cm3": 4.3e+19, "conduction_bottom_at": "Γ", "distance_to_the_next_conduction_band_eV": 0.1, "hole_mass_mₑ": 1.4, "hole_masses_by_direction_mₑ": {"in the ab plane": 0.99, "along c": 12}, "hole_density_of_states_mass_mₑ": 2.6, "effective_density_of_valence_states_at_300_K_per_cm3": 1.1e+20, "valence_top_at": "Γ", "distance_to_the_next_valence_band_eV": 0.0}, "structure": {"cell": {"a": 4.235, "c": 28.229}, "sites": [["Ba", "2a", 0, 0, 0], ["Ba", "4e", 0, 0, 0.1372], ["Sc", "4e", 0, 0, 0.4306], ["O", "2b", 0, 0, 0.5], ["O", "8g", 0, 0.5, 0.078], ["I", "4e", 0, 0, 0.3023]], "relaxed_in": "r²SCAN+rVV10", "starting_structure": "a calculated one, made by putting other elements into a structure from the Materials Project or the Crystallography Open Database and relaxing it with the learned potential PET-OMat"}, "ground_state": {"method": "r²SCAN+rVV10", "program": "dft", "energy_above_hull_meV_per_atom": 8, "magnetic_order": "none"}, "notes_on_the_results": {"notes": ["Electrons, whose edge lies at Γ: 0.58 mₑ in the ab plane and over 2300 along c, with a harmonic mean of 0.86. Their density-of-states mass, with all bands and valleys, is 1.43 mₑ. At the edge's own wavevector, the next band lies 0.24 eV higher. Among the states within 0.1 eV of the edge, that vertical distance falls to about 0.10 eV.", "Two bands meet at the valence top, to within 5 meV.", "HSE06 puts the conduction bottom at zone-boundary point k = (0, 0, 1), so the electrons' masses may differ from these.", "With spin–orbit coupling the conduction bottom is at the zone-boundary point k = (0, 0, 1), so the electrons' masses may differ from these."]}, "run_times": {"this_property": ["r²SCAN+rVV10 single point with band energies, 2 runs (12 atoms, 49 k-points): 7 s (bands at 1 k-point) and 28 s (bands at 30 k-points) on 4 vCPUs (Intel Xeon).", "r²SCAN+rVV10 single point with band energies, 5 runs (12 atoms, 49 k-points): from 11 s to 19 s (both of those: bands at 320 k-points) on 16 vCPUs, summing to 80 s.", "BoltzTraP2, band interpolation and Boltzmann transport (12 atoms, 11 bands, 331 irreducible k-points): 9 s on 4 vCPUs (Intel Xeon).", "Together these used 24 vCPU-minutes."]}}